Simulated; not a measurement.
{"formula": "KMnW2O8", "space_group": "C2/m", "property": "band gap", "method": {"name": "HSE06, without phonons or spin–orbit coupling, but for the values that name the coupling", "program": "dft", "known_error": "In our tests on 44 magnetic insulators of 3d metals, HSE06 missed the measured gap, mostly an edge of absorption, by 0.7 eV on average, and was usually too wide."}, "notes": ["Whether the gap is direct is judged in the zone of the magnetic cell, which is twice as large as the crystal's primitive cell and folds its bands.", "Excitations within a partly filled d shell can absorb light far below this gap.", "That is with the moments along c, and is only an estimate, since a magnet's band edges may be other states in the two methods.", "The remaining notes are on the crystal's structure and ground state.", "r²SCAN+U can choose the wrong magnetic order, or give one to a crystal that really has none."], "values": {"band_gap_eV": 3.46, "gap_type": "direct", "least_direct_gap_eV": 3.46, "band_gap_with_spin_orbit_eV": 3.45, "sizes_of_the_largest_moments_within_atomic_spheres_μB": {"Mn": 3.3}}, "structure": {"cell": {"a": 10.054, "b": 5.638, "c": 7.039, "beta": 93.36}, "sites": [["K", "2a", 0, 0, 0], ["Mn", "2c", 0, 0, 0.5], ["W", "4i", 0.3387, 0, 0.2519], ["O", "4i", 0.1757, 0, 0.3313], ["O", "4i", 0.3295, 0, 1.0042], ["O", "8j", 0.0723, 0.2367, 0.6699]], "relaxed_in": "r²SCAN+U (U = 1.7 eV on Mn and 3 eV on W)", "starting_structure": "a calculated one from the Open Quantum Materials Database"}, "ground_state": {"method": "r²SCAN+U", "program": "dft", "energy_above_hull_meV_per_atom": 59, "band_gap_eV": 1.93, "band_gap_with_spin_orbit_eV": 1.92, "magnetic_order": "antiferromagnetic"}, "notes_on_the_results": {"notes": ["The gap with spin–orbit coupling is HSE06's, less the 0.01 eV that the coupling takes from the gap in r²SCAN+U on this structure."]}, "run_times": {"this_property": ["HSE06 single point with band energies (24 atoms, 24 k-points, bands at 5 k-points, spin-polarised): 2.1 min on 16 vCPUs (Intel Xeon)."]}}